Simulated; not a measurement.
{"formula": "Ba2SrIn2As4", "space_group": "C2/m", "property": "Seebeck coefficient against doping and temperature", "of": {"carriers": "electrons"}, "method": {"name": "Boltzmann equation at a constant relaxation time, on HSE06's bands with spin–orbit coupling, as our own script fitted them to its levels and r²SCAN's", "program": "The DFT code and BoltzTraP2 26.3.1", "known_error": "In our tests on 16 doped crystals with gaps under 1 eV in r²SCAN, it missed 66 measured coefficients by 20 μV/K in the median, and nine in ten by under 70."}, "notes": ["BoltzTraP2 interpolated the bands from 407 k-points that symmetry leaves distinct, and misses further points near the edges by about 1 meV.", "Each mass is that of one parabolic band with as many electrons and the same conductivity or Seebeck coefficient. Those are of the electrons alone, and count the undoped crystal's own among them.", "While one sign of carrier conducts, the coefficient depends on how the relaxation time changes with energy, and not on its length. The second set of values has scattering in proportion to the density of states, which in doped crystals missed measurements by more, nearly always falling short, and sometimes had the wrong sign.", "Doping only moves the Fermi level in the static crystal's bands, which is crude at 10²¹ per cm³. Phonon drag and polarons are left out, and whether the crystal can be so doped or so heated isn't calculated."], "caution": "Some of these results are doubtful; see the notes after them.", "values": {"net_doping_per_cm3": [1e+18, 1e+19, 1e+20, 1e+21], "seebeck_coefficient_microvolt_per_K": {"300 K": [-420, -238, -106, -13], "600 K": [-544, -351, -175, -28], "900 K": [-359, -398, -216, -48]}, "seebeck_coefficient_with_scattering_by_density_of_states_microvolt_per_K": {"300 K": [-321, -141, -47, -19], "600 K": [-445, -255, -108, -27], "900 K": [-377, -326, -160, -31]}, "seebeck_coefficient_by_axis_microvolt_per_K": {"best conducting": {"300 K": [-426, -245, -113, -12], "600 K": [-556, -361, -184, -27], "900 K": [-525, -412, -223, -43]}, "second": {"300 K": [-395, -211, -71, -23], "600 K": [-492, -304, -128, -50], "900 K": [145, -331, -175, -84]}, "third": {"300 K": [-418, -234, -92, -6], "600 K": [-513, -327, -144, -30], "900 K": [-139, -341, -182, -82]}}, "conductivity_over_relaxation_time_1e18_per_ohm_m_s": {"300 K": [0.099, 0.96, 8.5, 56], "600 K": [0.086, 0.85, 7.9, 55], "900 K": [0.15, 0.78, 7.3, 53]}, "conductivity_over_relaxation_time_by_axis_1e18_per_ohm_m_s": {"best conducting": {"300 K": [0.22, 2.2, 20, 150], "600 K": [0.2, 2.0, 20, 150], "900 K": [0.32, 1.9, 19, 140]}, "second": {"300 K": [0.058, 0.54, 3.6, 10], "600 K": [0.038, 0.36, 2.7, 11], "900 K": [0.091, 0.27, 2.2, 12]}, "third": {"300 K": [0.021, 0.2, 1.7, 4.3], "600 K": [0.016, 0.16, 1.4, 4.6], "900 K": [0.036, 0.13, 1.1, 5.2]}}, "undoped_seebeck_coefficient_microvolt_per_K": {"600 K": -262, "900 K": -190}, "undoped_seebeck_coefficient_with_scattering_by_density_of_states_microvolt_per_K": {"600 K": -427, "900 K": -289}, "undoped_seebeck_coefficient_by_axis_microvolt_per_K": {"best conducting": {"600 K": -704, "900 K": -503}, "second": {"600 K": 415, "900 K": 366}, "third": {"600 K": 50, "900 K": 30}}, "undoped_conductivity_over_relaxation_time_1e18_per_ohm_m_s": {"600 K": 0.006, "900 K": 0.12}, "undoped_conductivity_over_relaxation_time_by_axis_1e18_per_ohm_m_s": {"best conducting": {"600 K": 0.01, "900 K": 0.21}, "second": {"600 K": 0.0058, "900 K": 0.11}, "third": {"600 K": 0.002, "900 K": 0.033}}, "undoped_carriers_of_each_sign_per_cm3": {"600 K": 4.7e+16, "900 K": 1e+18}, "fermi_level_above_the_conduction_band_bottom_eV": {"300 K": [-0.05, 0.02, 0.12, 0.42], "600 K": [-0.18, -0.06, 0.09, 0.42], "900 K": [-0.3, -0.15, 0.05, 0.41]}, "conductivity_mass_in_electron_masses": {"300 K": [0.28, 0.29, 0.33, 0.5], "600 K": [0.33, 0.33, 0.36, 0.51], "900 K": [0.37, 0.37, 0.39, 0.54]}, "seebeck_mass_in_electron_masses": {"300 K": [0.56, 0.61, 0.83, 0.42], "600 K": [0.75, 0.76, 0.83, 0.47], "900 K": [0.78, 0.78, 0.79, 0.53]}, "highest_power_factor_over_relaxation_time_1e10_W_per_m_K2_s": {"300 K": 9.6, "600 K": 25, "900 K": 37}, "doping_at_that_power_factor_per_cm3": {"300 K": 1e+20, "600 K": 2e+20, "900 K": 2e+20}, "seebeck_coefficient_at_that_power_factor_microvolt_per_K": {"300 K": -96, "600 K": -144, "900 K": -165}, "with_a_coefficient_of_at_least_100_microvolt_per_K": {"highest_power_factor_over_relaxation_time_1e10_W_per_m_K2_s": {"300 K": 9.6}, "doping_at_that_power_factor_per_cm3": {"300 K": 1e+20}, "seebeck_coefficient_at_that_power_factor_microvolt_per_K": {"300 K": -101}}, "gap_of_these_bands_eV": 0.73}, "structure": {"cell": {"a": 16.618, "b": 4.342, "c": 7.875, "beta": 109.09}, "sites": [["Ba", "4i", 0.1242, 0, 0.5487], ["Sr", "2a", 0, 0, 0], ["In", "4i", 0.332, 0, 0.0136], ["As", "4i", 0.214, 0, 0.2047], ["As", "4i", 0.4771, 0, 0.2695]], "relaxed_in": "r²SCAN+rVV10", "starting_structure": "a calculated one from the Alexandria database"}, "ground_state": {"method": "r²SCAN+rVV10", "program": "dft", "energy_above_hull_meV_per_atom": 14, "magnetic_order": "none"}, "notes_on_the_results": {"notes": ["The bands are r²SCAN's, corrected by a fit to HSE06's own levels at 37 k-points. Near the edges the fit misses a point that is left out of it by about 2 meV, on average.", "The bands have a gap of 0.73 eV, against a gap of 0.46 eV in r²SCAN with spin–orbit coupling. HSE06 was made self-consistent on a thin k-mesh, which can widen a narrow gap by about 0.05 eV.", "Within 0.3 eV of their bottom, the conduction bands have minima at the zone-boundary point k = (1, 0, −0.5) (one valley) and at the zone-boundary point k = (1, 0, 0) (one valley, 0.05 eV higher). Here k is in the reciprocal axes of the conventional cell. Valleys with a barrier of under 15 meV between them count as one.", "The undoped crystal's own electrons and holes change the coefficient by 10 μV/K or more up to 10¹⁸ per cm³ at 900 K, and the second set's often at heavier doping and lower temperature too. Those values hang on the gap, and on giving electrons and holes the same relaxation time.", "The undoped values hang on the gap, and the coefficient above all on the assumption that electrons and holes have the same relaxation time. At 600 K they hold only for a perfect crystal, since a real one's defects can outnumber so few carriers. At 300 K the gap is too wide for the sums to give them.", "The values without an axis are for grains of all orientations side by side. In so low a symmetry the axes are the conductivity's principal ones, which are found anew at each doping and temperature. It can conduct under 5% as well along the third as it does at best, so the coefficient there is of little use, and a few carriers of the other sign can set it.", "The highest power factor is sought among the dopings of 10¹⁷ to 10²¹ per cm³ that give the coefficient the carriers' own sign, and leave the Fermi level within 0.5 eV of the gap. At 300 K its coefficient is under 100 μV/K in size, so the carriers' own conduction of heat would leave a poor thermoelectric.", "The remaining notes are on the crystal's structure and ground state.", "In r²SCAN+rVV10, a gap as narrow as this crystal's is often half the real one, or less."]}, "run_times": {"this_property": ["r²SCAN single point, 2 runs (9 atoms): 8 s (36 k-points) and 23 s (160 k-points) on 4 vCPUs (AMD EPYC).", "r²SCAN single point with band energies (9 atoms, 96 k-points, bands at 141 k-points): 12 s on 16 vCPUs (AMD EPYC).", "r²SCAN single point with band energies, 2 runs (9 atoms, 96 k-points): 15 s (bands at 15 k-points) and 21 s (bands at 30 k-points) on 4 vCPUs (AMD EPYC).", "r²SCAN+SOC single point with band energies, 8 runs (9 atoms, 80 k-points): from 7 s (bands at 7 k-points) to 1.9 min (bands at 84 k-points) on 16 vCPUs, summing to 4.5 min.", "Gaussian-process model of a hybrid's correction to the bands, 3 runs: 2 s each on 4 vCPUs (AMD EPYC), summing to 6 s.", "HSE06+SOC single point with band energies, 2 runs (9 atoms, 16 k-points, light settings): 86 s (bands at 12 k-points) and 2.3 min (bands at 18 k-points) on 16 vCPUs.", "BoltzTraP2, band interpolation and Boltzmann transport (9 atoms, 8 bands, 407 irreducible k-points): 6 s on 4 vCPUs (AMD EPYC).", "BoltzTraP2, band interpolation and search for valleys (9 atoms, 8 bands, 407 irreducible k-points): 4 s on 4 vCPUs (AMD EPYC).", "Together these used 2.4 vCPU-hours."]}}